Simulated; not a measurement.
{"formula": "V5Cr3", "space_group": "P4/mmm", "property": "plasma frequency and Fermi velocity", "method": {"name": "r²SCAN", "program": "The DFT code and BoltzTraP2 26.3.1", "known_error": "In our tests on 28 metals, its plasma frequencies missed the measured ones by 13% in the median and were mostly too high, most of all in the magnets Fe and FeSn, at 1.7 and 2.6 times the measured."}, "notes": ["BoltzTraP2 interpolated the bands from 507 irreducible k-points. The sums over the Fermi surface are at 300 K, without spin–orbit coupling. The plasma frequency is Drude's, unscreened. All electrons are taken to have one mean free path λ, which isn't calculated. Correlations that make electrons heavier are left out.", "These are the figures of the magnetic order that is given, and can change much with that order.", "The remaining notes are on the crystal's structure and ground state.", "r²SCAN puts the magnetic metals Cr, Fe and Co too low in energy beside many of their compounds, so one that has been made can seem unstable, most of all where that element is among its competing phases.", "r²SCAN can give a metal moments that are too large, or that the real one lacks, and can choose the wrong order."], "structure": {"cell": {"a": 2.926, "c": 11.807}, "sites": [["V", "1a", 0, 0, 0], ["V", "2g", 0, 0, 0.2452], ["V", "2h", 0.5, 0.5, 0.3784], ["Cr", "1b", 0, 0, 0.5], ["Cr", "2h", 0.5, 0.5, 0.1249]], "relaxed_in": "r²SCAN", "starting_structure": "a calculated one from the Open Quantum Materials Database"}, "values": {"plasma_frequency_eV": 6.14, "rms_fermi_velocity_1e5_m_per_s": 4.31, "resistivity_times_mean_free_path_1e-16_ohm_m2": 5.97, "lowest_plasma_frequency_eV": 5.08, "highest_plasma_frequency_eV": 6.61, "resistivity_times_mean_free_path_along_best_axis_1e-16_ohm_m2": 5.11, "resistivity_times_mean_free_path_along_worst_axis_1e-16_ohm_m2": 9.04, "spin_polarisation_of_current_percent": -26}, "ground_state": {"method": "r²SCAN", "program": "dft", "energy_above_hull_meV_per_atom": 20, "magnetic_order": "ferrimagnetic"}, "notes_on_the_results": {"notes": ["The plasma frequency is 6.61 eV in the ab plane and 5.08 along c, with a root mean square of 6.14.", "The resistivity times λ is 5.11 × 10⁻¹⁶ Ω m² in the ab plane and 9.04 along c, with a harmonic mean of 5.97.", "The mean plasma frequency is 3.75 eV for the majority spin and 4.87 eV for the minority spin, which add in squares. In these sums the two spins have 0.29 and 0.69 states per eV and atom, with root-mean-square velocities of 4.83 and 4.07 × 10⁵ m/s. With one relaxation time, the current's spin polarisation is 26%, in favour of the minority spin."]}, "run_times": {"this_property": ["r²SCAN single point with band energies, 5 runs (8 atoms, 864 k-points, spin-polarised): from 13 s (bands at 198 k-points) to 17 s (bands at 507 k-points) on 16 vCPUs (AMD EPYC), summing to 76 s.", "BoltzTraP2, band interpolation and Boltzmann transport, 3 runs (8 atoms, 20 bands): from 9 s (84 irreducible k-points) to 11 s (507 irreducible k-points) on 4 vCPUs (AMD EPYC), summing to 30 s.", "Together these used 22 vCPU-minutes."]}}